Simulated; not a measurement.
{"formula": "Rb3Ce2ZrS6", "space_group": "C2/m", "property": "relaxed structure and formation energy", "method": {"name": "r²SCAN+rVV10", "program": "dft", "known_error": "On compounds with a large volume per atom in our tests, it missed measured formation enthalpies by 0.06 eV per atom and volumes by 1.7% on average. Its competing phases and elements may have used any of our builds. Put on one zero, their energies agreed within 0.13 meV per atom in nine of ten, but about one magnetic run in fifty ended in another state."}, "notes": ["A learned potential took the relaxation's first steps, and DFT finished it. No distortion of lower symmetry was looked for, except any that an order of spins or orbitals brings, so the crystal may be unstable against one.", "The hull is built from a list of measured and predicted phases of these elements, in the same method. Most of those were relaxed by a learned potential and then loosely by DFT, which in a few left the potential's cell as it was.", "In our tests the cohesive energies of 22 transition metals missed by 0.4 eV per atom on average, and a compound carries its elements' errors in proportion.", "A label such as Rb1 counts that element's sites, in the structure's order.", "The formation energy is relative to bcc Rb, fcc Ce, ω-Zr (lower in r²SCAN+rVV10 than its usual form) and orthorhombic S₈.", "Our list of phases has no other structure of this formula, so none was compared.", "r²SCAN leaves the 4f electron of trivalent Ce at the Fermi level, which can make an insulator a metal. A partly filled 4f shell has several states in r²SCAN, and a calculation can end in one that is up to 0.1 eV per atom above the lowest.", "r²SCAN+rVV10 can give a metal moments that are too large, or that the real one lacks, and can choose the wrong order.", "The moment on Ce is the spin alone, without the orbital moment, which opposes the spin and is usually larger."], "caution": "Some of these results are doubtful; see the notes after them.", "structure": {"cell": {"a": 7.091, "b": 12.287, "c": 7.967, "beta": 107.32}, "sites": [["Rb", "2a", 0, 0, 0], ["Rb", "4g", 0, 0.3305, 0], ["Ce", "4h", 0, 0.1663, 0.5], ["Zr", "2d", 0, 0.5, 0.5], ["S", "4i", 0.2544, 0, 0.6965], ["S", "8j", 0.2208, 0.3443, 0.6953]], "relaxed_in": "r²SCAN+rVV10", "before_relaxation": {"source": "a calculated one from the Alexandria database", "space_group": "C2/m", "cell": {"a": 7.073, "b": 12.251, "c": 8.067, "beta": 107.03}, "sites": [["Rb", "2a", 0, 0, 0], ["Rb", "4g", 0, 0.3316, 0], ["Ce", "4h", 0, 0.1665, 0.5], ["Zr", "2d", 0, 0.5, 0.5], ["S", "4i", 0.2504, 0, 0.6943], ["S", "8j", 0.2219, 0.3427, 0.6936]]}}, "values": {"formation_energy_eV_per_atom": -1.964, "energy_above_hull_meV_per_atom": 47, "cohesive_energy_eV_per_atom": 4.93, "band_gap_eV": 0.0, "states_at_fermi_level_per_eV_per_atom": 0.28, "unenhanced_sommerfeld_coefficient_mJ_per_K2_per_mol_of_atoms": 0.67, "density_g_per_cm3": 4.11, "volume_Å3_per_atom": 27.61, "magnetic_order": "ferromagnetic", "kind_of_order_is_decided_in_this_method": false, "net_moment_μB_per_formula_unit": 2.97, "dimensions_of_bonding": 3, "is_polar": false, "nearest_neighbours_Å": {"Zr–S": 2.66, "Ce–S": 2.86, "Rb–S": 3.26}, "neighbours": {"Rb1": "6 S (4 at 3.26 and 2 at 3.42 Å) [RbS₆ octahedron, angles 72 to 108°]", "Rb2": "6 S (2 at 3.26, 2 at 3.27 and 2 at 3.40 Å) [RbS₆ octahedron, angles 72 to 105°]", "Ce": "6 S at 2.86 Å [CeS₆ octahedron, angles 80 to 95°]", "Zr": "6 S (4 at 2.66 and 2 at 2.67 Å) [ZrS₆ octahedron]", "S1": "1 Zr at 2.67 Å, 2 Ce at 2.86 Å and 3 Rb (2 at 3.27 and 1 at 3.42 Å)", "S2": "1 Zr at 2.66 Å, 2 Ce at 2.86 Å and 3 Rb (2 at 3.26 and 1 at 3.40 Å)"}, "lowest_mixture_of_other_formulas": [{"formula": "RbCeS2", "space_group": "R-3m", "share_of_atoms": 0.667, "formation_energy_eV_per_atom": -2.128, "structure_is_from": "the Materials Project"}, {"formula": "Rb2ZrS3", "space_group": "C2/c", "share_of_atoms": 0.25, "formation_energy_eV_per_atom": -1.735, "structure_is_from": "Alexandria"}, {"formula": "ZrS", "space_group": "P-6m2", "share_of_atoms": 0.083, "formation_energy_eV_per_atom": -1.906, "structure_is_by_analogy": true}], "energy_above_that_mixture_meV_per_atom": 47}, "notes_on_the_results": {"notes": ["The states at the Fermi level are averaged over about 0.1 eV. Its bands overlap so little that this average may be what gives it most of them, so they and the Sommerfeld coefficient are only rough.", "Through its 6 S, Ce shares edges with 3 Ce and 3 Zr. Through its 6 S, Zr shares edges with 6 Ce. That count leaves out Rb.", "The magnetic order is undecided, since an order that lay near or below parallel spins in rougher runs has no final run on this structure.", "It has no gap, as the valence and conduction bands overlap, by at least 0.12 eV."]}, "run_times": {"relaxation_and_ground_state": ["The learned potential PET-MAD, first guess at the structure, which DFT may not use (12 atoms): 11 s on 4 vCPUs (AMD EPYC).", "r²SCAN+rVV10 single point (12 atoms, 30 k-points, spin-polarised): 8.6 min on 4 vCPUs (Intel Xeon).", "r²SCAN+rVV10 single point, 12 runs (spin-polarised): from 25 s (12 atoms, 100 k-points, light settings) to 9.5 min (12 atoms, 294 k-points) on 16 vCPUs, summing to 42 min.", "r²SCAN+rVV10 relaxation (12 atoms, 108 k-points, spin-polarised, 6 steps): 5.3 min on 16 vCPUs (Intel Xeon).", "r²SCAN+rVV10 relaxation (12 atoms, 288 k-points, spin-polarised, 5 steps): 25 min on 32 vCPUs (Intel Xeon).", "r²SCAN+rVV10 single point, 9 runs: from 6 s (12 atoms, 100 k-points, light settings) to 3.1 min (24 atoms, 144 k-points, spin-polarised) on 16 vCPUs, summing to 9.6 min.", "r²SCAN+rVV10 relaxation, 2 runs (24 atoms, spin-polarised): 4.0 min (72 k-points, 12 steps) and 7.5 min (144 k-points, 6 steps) on 16 vCPUs (Intel Xeon).", "r²SCAN+rVV10 relaxation, with its SCF unconverged (12 atoms, 288 k-points, spin-polarised): 11 min on 16 vCPUs (Intel Xeon).", "r²SCAN+rVV10 single point with band energies, 5 runs (12 atoms, 294 k-points, spin-polarised): from 73 s (bands at 15 k-points) to 2.3 min (bands at 58 k-points) on 16 vCPUs (Intel Xeon), summing to 8.8 min.", "Together these used 37 vCPU-hours."]}}